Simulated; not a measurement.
{"formula": "LaRu2Ge2", "space_group": "I4/mmm", "property": "vacancy", "of": {"defect": "Ru vacancy", "charge": 0}, "method": {"name": "r²SCAN supercell, relaxed in a fixed cell", "program": "dft", "known_error": "In 25 pure metals the vacancy's energy was 0.3 eV from the measured one on average and up to 1.1 eV off; no alloy or metallic compound was checked, and of magnetic compounds only two oxides, whose O vacancies were 0.3 and 0.9 eV too high."}, "notes": ["It is in a supercell of 50 atoms that repeats every 9.6 Å.", "In the compound the chemical potential of Ru is at most its element's, and wherever it is lower, the vacancy costs less by as much."], "structure": {"cell": {"a": 4.309, "c": 10.135}, "sites": [["La", "2a", 0, 0, 0], ["Ru", "4d", 0, 0.5, 0.25], ["Ge", "4e", 0, 0, 0.3625]], "relaxed_in": "r²SCAN", "starting_structure": "a calculated one from the Materials Project"}, "values": {"formation_energy_with_its_atom_put_in_its_element_eV": 1.54, "the_same_with_no_atom_moved_eV": 1.78, "element_as": "hcp Ru (space group P6_3/mmc)", "change_of_net_moment_muB": 0.0}, "ground_state": {"method": "r²SCAN", "program": "dft", "energy_above_hull_meV_per_atom": 0, "magnetic_order": "none"}, "notes_on_the_results": {"notes": ["Relaxing moves the nearest atoms: 4 Ge by 0.16 Å inwards.", "A learned potential (PET-OMat) gave DFT its first guess, and found no other low minimum by pushing the atoms around this vacancy."]}, "run_times": {"this_property": ["The learned potential PET-OMat, relaxations of a supercell with a vacancy (49 atoms, 1 defect position): 35 s on 16 vCPUs (AMD EPYC).", "r²SCAN relaxation in a fixed cell, 2 runs (18 k-points, 4 steps): 51 s (50 atoms) and 58 s (49 atoms) on 16 vCPUs (AMD EPYC).", "r²SCAN single point, 5 runs: from 24 s (5 atoms, 1,750 k-points) to 2.6 min (49 atoms, 175 k-points) on 16 vCPUs (AMD EPYC), summing to 6.2 min.", "r²SCAN single point (5 atoms, 180 k-points): 9 s on 4 vCPUs (AMD EPYC).", "Together these used 2.3 vCPU-hours.", "Its runs, timed or not, include those on the perfect crystal, but not any shared ones behind its element's energy."]}}